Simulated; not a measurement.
{"formula": "La3PtSi2", "space_group": "Pnma", "property": "electric field gradients and quadrupole couplings", "method": {"name": "r²SCAN", "program": "dft", "known_error": "These runs use the DFT code's usual PAW data, as the ground state did."}, "notes": ["The gradients are for atoms at rest. Vzz is the tensor's principal value of largest size. A coupling is the size of eQVzz/h, for the isotope's tabulated quadrupole moment Q (Stone, IAEA, INDC(NDS)-0833, 2021). A site's number counts its element's sites in the structure's order.", "Spin–orbit coupling is left out, which can move the gradients at and beside Pt. In our tests it moved some heavy elements' by next to nothing, and Bi's in Bi₂Se₃ by over half.", "We haven't compared a gradient at Pt with measurement, so the known error doesn't cover it.", "The gradients are those of the magnetic state, whose order, uneven filling of the orbitals or slight distortion can give a site a gradient or an asymmetry that the structure's symmetry forbids. Where it makes a site's atoms differ, the largest is given. An NQR line leaves out the hyperfine field of that order, which would split it."], "caution": "The crystal's structure or ground state is in some doubt; see the notes after the results.", "structure": {"cell": {"a": 12.08, "b": 4.41, "c": 12.107}, "sites": [["La", "4c", 0.0621, 0.25, 0.1246], ["La", "4c", 0.2101, 0.25, 0.8061], ["La", "4c", 0.3831, 0.25, 0.0562], ["Pt", "4c", 0.1269, 0.25, 0.3667], ["Si", "4c", 0.302, 0.25, 0.4926], ["Si", "4c", 0.4713, 0.25, 0.811]], "relaxed_in": "r²SCAN", "starting_structure": "a calculated one from the Alexandria database"}, "values": {"sites": {"La1": {"Vzz_1e21_V_per_m2": 8.54, "asymmetry": 0.52, "isotope": "139La", "quadrupole_coupling_size_MHz": 42.6, "highest_NQR_line_MHz": 8.87}, "La2": {"Vzz_1e21_V_per_m2": -9.3, "asymmetry": 0.77, "isotope": "139La", "quadrupole_coupling_size_MHz": 46.3, "highest_NQR_line_MHz": 9.3}, "La3": {"Vzz_1e21_V_per_m2": 13.9, "asymmetry": 0.2, "isotope": "139La", "quadrupole_coupling_size_MHz": 69.5, "highest_NQR_line_MHz": 14.8}, "Pt": {"Vzz_1e21_V_per_m2": 49.0, "asymmetry": 0.3, "Vzz_axis": "at 87° to its shortest bond (to Si)"}, "Si1": {"Vzz_1e21_V_per_m2": -2.4, "asymmetry": 0.39}, "Si2": {"Vzz_1e21_V_per_m2": 2.06, "asymmetry": 0.44}}}, "ground_state": {"method": "r²SCAN", "program": "dft", "energy_above_hull_meV_per_atom": 21, "magnetic_order": "ferromagnetic", "kind_of_order_is_decided_in_this_method": false}, "notes_on_the_results": {"notes": ["By Löwdin's projections in the DFT code, Pt's d orbitals hold 8.90 electrons, and dxy + dx²−y² − (dxz + dyz)/2 − dz² is −0.04, with z along the axis of Vzz. These counts move charge from anions to cations, so they compare only between sites with like neighbours, and to about 0.03 electron. A positive imbalance makes Vzz more positive, but uneven p orbitals, which aren't counted, often outweigh it.", "The gradient at Pt is what is left of large parts that cancel.", "At La1, La2, La3, Si1 and Si2, a coarser mesh of k-points may change the gradient by up to a quarter, or by 0.04 × 10²¹ V/m² where it is small.", "The remaining notes are on the crystal's structure and ground state.", "The magnetic order is undecided, since a rougher run with opposed spins, which are slight within the atomic spheres, ended near or below parallel spins and wasn't followed up. DFT often gives a metal weak moments that the real one lacks, so this one's may not be real."]}, "run_times": {"this_property": ["r²SCAN single point with electric field gradients (24 atoms, 288 k-points, spin-polarised): 4.2 min on 16 vCPUs (Intel Xeon).", "r²SCAN single point with electric field gradients on a coarser k-mesh as a check (24 atoms, 144 k-points, spin-polarised): 1.9 min on 16 vCPUs (Intel Xeon).", "r²SCAN single point, 2 runs (24 atoms, 144 k-points, spin-polarised): 3.1 to 3.4 min each on 16 vCPUs (Intel Xeon).", "Together these used 3.4 vCPU-hours."]}}